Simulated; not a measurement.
{"formula": "Ca2AgBiS4", "space_group": "Fmm2", "property": "spontaneous polarisation and its reversal", "method": {"name": "r²SCAN, by the Berry phase along a path from a relaxed non-polar structure, at 0 K", "program": "The DFT code, with our own scripts for that structure, the path, the branch and the barrier", "known_error": "In our tests on 22 ferroelectric phases, the polarisation at 0 K was typically 28% from the one measured at finite temperature and usually too high, by half or more in all five with barriers under 5 meV per atom. At worst it was 6.6 times the measured one in SrBi₂Ta₂O₉ and 3.5 times in Sn₂P₂S₆, or 1.9 and 2.3 times other published values, which we took up only after seeing those misses. No measurement tests the barrier or the field."}, "notes": ["The polarisation is the change from the reference, a non-polar structure halfway to the reversed crystal, on the one branch that the Berry phase follows over 5 points of a path from there to the crystal, which are interpolated and not relaxed. It is the charge that this route carries, and one that moves other atoms, or turns whole molecules, can give another size or the opposite sign.", "The reference was relaxed with its symmetry held, and is given with its own axes, origin and order of sites.", "The shifts of the crystal's sites run from the reference to the crystal, and are measured from the mean of the S atoms.", "The reference is the top of the path. Another route could be easier.", "The ideal field comes from the path's steepest slope of the energy against the polarisation, with the whole crystal turning over at once. Real crystals switch at far lower fields, by moving the walls between domains, if they don't break down first.", "The search went on to far references, which take a large shear, or a shift of over 1.2 Å for some atom or 0.56 Å as a root mean square.", "Of three far references that were found, DFT was given only the one that a learned potential, PET-OMat, chose after relaxing each itself. No value here is the potential's.", "References were sought only in the crystal's primitive cell. An antipolar order that needs a larger cell wasn't tried, and could lie far lower, even below the crystal.", "Where a cation has a lone pair, as Pb, Bi and Sn can, r²SCAN can greatly overstate the polar distortion, as it did in PbTiO₃ and Sn₂P₂S₆.", "Spin–orbit coupling, which the path leaves out, may narrow the gap along it, and if it closes the gap the polarisation doesn't hold.", "The remaining notes are on the crystal's structure and ground state.", "The ground state's two gaps alone don't show whether spin–orbit coupling has inverted the bands.", "r²SCAN puts Cu's and Ag's filled d levels too high, so such a compound's gap is typically 0.6 to 1.1 eV too narrow, and can close.", "With spin–orbit coupling a gap in r²SCAN is usually too narrow, unless the bands are inverted, so it needn't be nearer the real one than the gap without."], "values": {"spontaneous_polarisation_μC_per_cm2": 19.5, "switching_barrier_upper_bound_meV_per_atom": 4.7, "polar_well_depth_upper_bound_meV_per_atom": 4.7, "ideal_switching_field_upper_bound_MV_per_cm": 2.7, "its_components_along_the_axes_μC_per_cm2": {"c": 19.5}, "quanta_between_branches_μC_per_cm2": {"c": 69.8}, "shifts_along_the_polarisation_Å": {"Ag": 0.28, "Ca": 0.02, "Bi": 0.16, "S1": 0.03, "S2": -0.03}, "reference_band_gap_eV": 0.31, "reference_energy_above_the_crystal_meV_per_atom": 4.7, "reference_structure": {"space_group": "I4/mmm", "cell": {"a": 5.639, "c": 11.484}, "sites": [["Ag", "2a", 0, 0, 0], ["Ca", "4d", 0, 0.5, 0.25], ["Bi", "2b", 0, 0, 0.5], ["S", "4c", 0, 0.5, 0], ["S", "4e", 0, 0, 0.2555]]}}, "structure": {"cell": {"a": 8.003, "b": 11.466, "c": 8.03}, "sites": [["Ag", "4a", 0, 0, 0], ["Ca", "8b", 0.25, 0.25, 0.2178], ["Bi", "4a", 0, 0, 0.4846], ["S", "8c", 0, 0.2459, 0.4687], ["S", "8d", 0.2394, 0, 0.7117]], "relaxed_in": "r²SCAN", "starting_structure": "a calculated one from the Alexandria database"}, "ground_state": {"method": "r²SCAN", "program": "dft", "energy_above_hull_meV_per_atom": 13, "magnetic_order": "none"}, "notes_on_the_results": {"notes": ["The path has a gap at every point that was calculated.", "A far one, in space group Fmmm, lies 386 meV per atom above the crystal. It gives no polarisation, since it has no gap, or one under 0.15 eV, in r²SCAN (whose gaps are usually too narrow)."]}, "run_times": {"this_property": ["r²SCAN relaxation, 3 runs (8 atoms): from 12 s (5×5×5 k-mesh, 6 steps) to 21 s (5×5×5 k-mesh, 9 steps) on 4 vCPUs (AMD EPYC), summing to 47 s.", "r²SCAN relaxation (8 atoms, 192 k-points, 4 steps): 10 s on 16 vCPUs (AMD EPYC).", "r²SCAN single point, 2 runs (8 atoms): 9 s (200 k-points) and 19 s (8×8×8 k-mesh) on 4 vCPUs (AMD EPYC).", "r²SCAN single point with band energies, 4 runs (8 atoms, 147 k-points): from 7 s (bands at 5 k-points) to 14 s (bands at 71 k-points) on 4 vCPUs (AMD EPYC), summing to 39 s.", "r²SCAN single point with Berry-phase polarisation, 5 runs (8 atoms, 8×8×8 k-mesh): 14 to 26 s each on 4 vCPUs (AMD EPYC), summing to 1.9 min.", "The learned potential PET-OMat, screening of polarisation-switching paths (8 atoms, 3 paths): 13 s on 4 vCPUs (AMD EPYC).", "Together these used 19 vCPU-minutes."]}}